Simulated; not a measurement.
{"formula": "HoZrSb", "space_group": "I4/mmm", "property": "surface energy and work function", "of": {"face": "(1 0 3)", "terminations": ["Zr, with Sb at 0.33 Å beneath it as cut", "Sb, with Ho at 1.25 Å beneath it as cut"]}, "method": {"name": "r²SCAN+rVV10 on a slab", "program": "our DFT code", "known_error": "In our r²SCAN tests on four faces of Fe and Ni, work functions were 0.25 to 1.0 eV too low, and Fe's mean surface energy matched measurement; other magnets' are untested."}, "notes": ["Those differ slightly, which adds to the error of any difference between the runs, and can by itself fail a check.", "The slab was started in the crystal's magnetic order, and no other was tried at the face.", "The surface stress is rough: in our test on one face of a metal, it went from 0.8 to 1.9 N/m with the mesh and the thickness.", "The slab's two sides differ, so its energy and stress are their means, and any pair of numbers is in the order of the terminations.", "The slab is bare and stoichiometric. A learned potential (PET-OMat) chose its cut and starting positions, from which r²SCAN+rVV10 relaxed it, with its middle held. A reconstruction may have been missed, and no other thickness was tried.", "The values leave out spin–orbit coupling.", "The remaining notes are on the crystal's structure and ground state.", "Ho is calculated as trivalent, with its 4f electrons held in the core, so their moment and levels are left out. Its PAW file is pslibrary's, regenerated with an added f projector that was set by agreement with VASP.", "The ground state's values with spin–orbit coupling are our DFT code's without it, plus the changes that VASP finds in r²SCAN, since our DFT code can't add it with our PAW files that hold 4f electrons in the core."], "caution": "The crystal's structure or ground state is in some doubt; see the notes after the results.", "values": {"mean_surface_energy_J_per_m2": 1.62, "work_function_eV": [3.66, 3.98], "mean_tensile_surface_stress_averaged_over_directions_N_per_m": 1.1, "outer_atoms_move_out_from_slab_middle_A": [{"Zr": -0.16}, {"Sb": -0.06}]}, "structure": {"cell": {"a": 4.24, "c": 16.494}, "sites": [["Ho", "4e", 0, 0, 0.1766], ["Zr", "4c", 0, 0.5, 0], ["Sb", "4e", 0, 0, 0.366]], "relaxed_in": "r²SCAN+rVV10", "starting_structure": "a calculated one from the Materials Project", "slab": {"atoms": 24, "thickness_A": 13.4, "surface_cell": {"a": 4.24, "b": 10.63, "gamma": 101.5}}}, "ground_state": {"method": "r²SCAN+rVV10", "program": "our DFT code", "energy_above_hull_meV_per_atom": 0, "magnetic_order_without_4f_moments": "ferromagnetic", "kind_of_order_is_decided_in_this_method": false}, "notes_on_the_results": {"notes": ["The cut breaks 13.6 Ho–Sb (3.08 to 3.12 Å), 9.1 Ho–Zr (3.60 Å), 4.5 Ho–Ho (3.85 Å), 4.5 Zr–Sb (3.06 Å) and 4.5 Zr–Zr (3.00 Å) bonds per nm², for the two new faces together.", "Another cut of this face gives 1.62 J/m².", "The remaining notes are on the crystal's structure and ground state.", "The magnetic order is undecided, since the lowest states are too close to rank with confidence. DFT often gives a metal weak moments, outside its 4f shells, that the real one lacks, so this one's may not be real. In the real crystal, ordered 4f spins can induce such weak moments, and set their order."]}, "run_times": {"this_property": ["The learned potential PET-OMat, first guess at the structure, which DFT may not use (6 atoms): 12 s on 4 vCPUs (AMD EPYC).", "The learned potential PET-OMat, screening and relaxations of candidate slabs, 3 runs (at most 96 atoms): from 37 s (1 face) to 2.4 min (12 faces) on 16 vCPUs (AMD EPYC), summing to 3.6 min.", "Our DFT code, r²SCAN+rVV10 relaxation in a fixed cell (12 atoms, 81 k-points, spin-polarised, cell with vacuum, 4 steps): 62 s on 4 vCPUs (Intel Xeon 6975P-C).", "Our DFT code, r²SCAN+rVV10 relaxation in a fixed cell (12 atoms, 81 k-points, spin-polarised, cell with vacuum, 4 steps): 5 s on one H100 GPU.", "Our DFT code, r²SCAN+rVV10 single point, 4 runs: from 41 s (12 atoms, 169 k-points, cell with vacuum) to 3.9 min (6 atoms, 1,352 k-points, spin-polarised) on 4 vCPUs, summing to 7.5 min.", "Our DFT code, r²SCAN+rVV10 relaxation in a fixed cell, 3 runs (spin-polarised, cell with vacuum): from 18 min (18 atoms, 45 k-points, 4 steps) to 39 min (24 atoms, 36 k-points, 5 steps) on 16 vCPUs (AMD EPYC), summing to 90 min.", "Our DFT code, r²SCAN+rVV10 relaxation in a fixed cell (36 atoms, 27 k-points, spin-polarised, cell with vacuum, 9 steps): 97 min on 32 vCPUs (AMD EPYC).", "Our DFT code, r²SCAN+rVV10 single point, 13 runs (spin-polarised): from 2.1 min (6 atoms, 1,560 k-points) to 13 min (36 atoms, 52 k-points, cell with vacuum) on 16 vCPUs, summing to 68 min.", "Our DFT code, r²SCAN+rVV10 relaxation in a fixed cell, with its SCF unconverged (36 atoms, 27 k-points, spin-polarised, cell with vacuum): 20 min on 16 vCPUs (AMD EPYC).", "Our DFT code, r²SCAN+rVV10 relaxation in a fixed cell (48 atoms, 18 k-points, spin-polarised, cell with vacuum, 6 steps): 4.5 min on 16 vCPUs (AMD EPYC).", "Together these used 102 vCPU-hours and 5 s of an H100.", "These runs were for 6 cuts of its faces together."]}}